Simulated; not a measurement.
{"formula": "Ca4PNBr2", "space_group": "P2/m", "property": "effective masses", "method": {"name": "r²SCAN without spin–orbit coupling or phonons, as the bare bands' conductivity masses, averaged over each edge's carriers at 300 K", "program": "The DFT code and BoltzTraP2 26.3.1", "known_error": "In our tests against HSE06 with spin–orbit coupling, r²SCAN's mean masses were 8% off for the electrons of 12 semiconductors and 13% off for the holes of nine, which were mostly too light."}, "notes": ["A carrier's mass is the harmonic mean over directions.", "The distance to the next band is the least at one k-point, among the states within 0.1 eV of the edge.", "Values are capped at 50 mₑ. A heavier mass is only rough, and the interpolation's noise can make it far too light.", "The remaining notes are on the crystal's structure and ground state.", "The gap in r²SCAN is typically 20 to 30% too narrow, by our tests."], "structure": {"cell": {"a": 6.896, "b": 3.961, "c": 7.34, "beta": 108.62}, "sites": [["Ca", "2m", 0.2888, 0, 0.8121], ["Ca", "2n", 0.2622, 0.5, 0.1894], ["P", "1a", 0, 0, 0], ["N", "1e", 0.5, 0.5, 0], ["Br", "1f", 0, 0.5, 0.5], ["Br", "1g", 0.5, 0, 0.5]], "relaxed_in": "r²SCAN", "starting_structure": "a calculated one from the Alexandria database"}, "values": {"electron_mass_mₑ": 0.54, "electron_masses_by_direction_mₑ": {"along [10−1]": 1.8, "across that direction": 0.4}, "electron_density_of_states_mass_mₑ": 0.66, "effective_density_of_conduction_states_at_300_K_per_cm3": 1.3e+19, "conduction_bottom_at": "Γ", "distance_to_the_next_conduction_band_eV": 0.67, "hole_mass_mₑ": 1.2, "hole_masses_by_direction_mₑ": {"along b": 0.41, "at 10° from [101]": 8.7, "at 14° from [10−1]": "over 50"}, "hole_density_of_states_mass_mₑ": 3.7, "effective_density_of_valence_states_at_300_K_per_cm3": 1.8e+20, "valence_top_at": "Γ", "distance_to_the_next_valence_band_eV": 0.4}, "ground_state": {"method": "r²SCAN", "program": "dft", "energy_above_hull_meV_per_atom": 63, "magnetic_order": "none"}, "notes_on_the_results": {"notes": ["Holes, whose edge lies at Γ: 0.41 mₑ along b, 8.71 at 10° from [101] and 53 at 14° from [10−1], with a harmonic mean of 1.16. Their density-of-states mass, with all bands and valleys, is 3.70 mₑ. At the edge's own wavevector, the next band lies 0.50 eV lower. Among the states within 0.1 eV of the edge, that vertical distance falls to about 0.40 eV."]}, "run_times": {"this_property": ["r²SCAN single point with band energies (8 atoms, 48 k-points, bands at 84 k-points): 11 s on 4 vCPUs (Intel Xeon).", "r²SCAN single point with band energies, 4 runs (8 atoms, 48 k-points): from 6 s (bands at 320 k-points) to 8 s (bands at 254 k-points) on 16 vCPUs, summing to 28 s.", "BoltzTraP2, band interpolation and Boltzmann transport (8 atoms, 4 bands, 577 irreducible k-points): 8 s on 4 vCPUs (AMD EPYC).", "Together these used 8.7 vCPU-minutes."]}}